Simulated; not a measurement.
{"formula": "Fr2AgNiF6", "space_group": "I4/mmm", "property": "effective masses", "method": {"name": "r²SCAN+U without spin–orbit coupling or phonons, as the bare bands' conductivity masses, averaged over each edge's carriers at 300 K", "program": "The DFT code and BoltzTraP2 26.3.1", "known_error": "We have no test on magnets, whose masses depend strongly on the functional and the U."}, "notes": ["A carrier's mass is the harmonic mean over directions.", "The distance to the next band is the least at one k-point, among the states within 0.1 eV of the edge.", "A density-of-states mass is that of one band with both spins which would hold as many carriers.", "The moments are held in their order, which a real crystal may have lost at 300 K. Another order, even of nearly the same energy, can halve or double a heavy mass.", "Values are capped at 50 mₑ. A heavier mass is only rough, and the interpolation's noise can make it far too light.", "These masses can depend strongly on the U, and with the same U two codes differed by a quarter in one of our tests. Real carriers in such a crystal may hop as small polarons, which are left out.", "Coordinates of k are in the reciprocal axes of the conventional cell.", "The remaining notes are on the crystal's structure and ground state.", "Nearly all the compounds of Fr from which the hull is built are copies of like elements' compounds, so a missing competing phase is likelier than usual.", "r²SCAN+U can choose the wrong magnetic order, or give one to a crystal that really has none."], "caution": "Some of these results are doubtful; see the notes after them.", "structure": {"cell": {"a": 5.956, "c": 9.771}, "sites": [["Fr", "4d", 0, 0.5, 0.25], ["Ag", "2a", 0, 0, 0], ["Ni", "2b", 0, 0, 0.5], ["F", "4e", 0, 0, 0.3029], ["F", "8h", 0.2538, 0.2538, 0]], "relaxed_in": "r²SCAN+U (U = 2.4 eV on Ni)", "starting_structure": "a guess, made by putting other elements into a known structure and scaling its cell"}, "values": {"electron_mass_mₑ": 1.3, "electron_masses_by_direction_mₑ": {"in the ab plane": 0.86, "along c": "over 50"}, "electron_density_of_states_mass_mₑ": 3.8, "effective_density_of_conduction_states_at_300_K_per_cm3": 1.8e+20, "conduction_bottom_at": "zone-boundary point k = (0.5, 0, 0.5)", "distance_to_the_next_conduction_band_of_its_spin_eV": 4.9, "distance_to_the_conduction_bottom_of_the_other_spin_eV": 3.33, "hole_mass_mₑ": 1.6, "hole_masses_by_direction_mₑ": {"in the ab plane": 3.4, "along c": 0.82}, "hole_density_of_states_mass_mₑ": 1.9, "effective_density_of_valence_states_at_300_K_per_cm3": 6.8e+19, "valence_top_at": "Γ", "distance_to_the_next_valence_band_of_its_spin_eV": 0.52, "distance_to_the_valence_top_of_the_other_spin_eV": 0.25}, "ground_state": {"method": "r²SCAN+U", "program": "dft", "energy_above_hull_meV_per_atom": 30, "magnetic_order": "ferrimagnetic", "kind_of_order_is_decided_in_this_method": false}, "notes_on_the_results": {"notes": ["Electrons, whose edge lies at the zone-boundary point k = (0.5, 0, 0.5): 0.86 mₑ in the ab plane and 450 along c, with a harmonic mean of 1.29. Their density-of-states mass, that of one band with both spins which would hold as many carriers as all their valleys do, is 3.76 mₑ. At the edge's own wavevector, the next band of its spin lies 5.44 eV higher. Among the states within 0.1 eV of the edge, that vertical distance falls to about 4.90 eV. The other spin's edge lies about 3.33 eV higher.", "The gap of these bands, 0.67 eV, is well under HSE06's, 1.77, but HSE06 can overstate the gaps of such compounds, so either may be the nearer.", "The remaining notes are on the crystal's structure and ground state.", "The crystal's relaxation began in space group Fm-3m with 10 atoms in the primitive cell, and didn't keep that symmetry.", "The magnetic order is undecided, since the lowest states are too close to rank with confidence.", "The gap depends on the order: in r²SCAN+U and on the same k-points, another state, with opposed spins and no net moment, has a gap that is 0.22 eV wider.", "The crystal has moments on Ag, which has no U, and in our tests on such compounds the gap in r²SCAN+U was typically a third of HSE06's."]}, "run_times": {"this_property": ["r²SCAN+U single point with band energies, 5 runs (10 atoms, 245 k-points, spin-polarised): from 15 s (bands at 218 k-points) to 55 s (bands at 255 k-points) on 16 vCPUs, summing to 2.6 min.", "r²SCAN+U single point with band energies (10 atoms, 245 k-points, bands at 1 k-point, spin-polarised): 56 s on 4 vCPUs (Intel Xeon).", "BoltzTraP2, band interpolation and Boltzmann transport (10 atoms, 4 bands, 477 irreducible k-points): 5 s on 4 vCPUs (AMD EPYC).", "Together these used 45 vCPU-minutes."]}}